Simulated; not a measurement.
{"material": "amorphous Hf₀.₅Sr₀.₅O₁.₂₉N₀.₁₄ on GaN", "family": "amorphous insulators on GaN and silicon carbide", "design": {"channel": "GaN", "host": "Hf", "guest": "Sr", "share": 0.5, "nitrogen": 0.1}, "what": "one periodic stack of amorphous Hf₀.₅Sr₀.₅O₁.₂₉N₀.₁₄ and GaN(0001), with two interfaces", "formula": "Ga120Hf22Sr22H18N128O63", "method": "Quenched from the melt with the learned potential PET-MAD, and partly relaxed in r²SCAN with the channel's inner planes held. The barriers use this stack's line-up, HSE06 edges for the channel, and dielectric-dependent PBE0 edges for the vibrating glass. The channel is two mirrored halves, whose backs are capped with hydrogen and face each other across a gap.", "check_against_measurements": {"summary": "Barriers for holes were compared with 18 photoemission values from three groups, mostly of simple oxides on GaN. A change of insulator within one group's values was 0.63 eV off, against 1.03 eV for predicting no change, but among the metal oxides alone it was hardly better than predicting no change. Barriers for electrons failed the same check (1.6 eV off, no better than no change), and oxynitrides, the interface's own dipole and the other properties are unchecked.", "properties": {"barrier for holes": {"bar": "missed, with an error in a change of 0.63 eV, where 0.5 was allowed and predicting no change gives 1.03", "least_change_taken_as_resolved": "0.65 eV"}}, "failed": {"barrier for electrons": "an error in a change of 1.63 eV, against a bar of 0.50 and 1.60 for predicting no change"}}, "known_limit": "Against 12 measured cases on GaN and SiC, ten of this method's conduction edges were within about 0.8 eV, as often high as low. MgO's was about 3 eV too low, and that of an oxide of Al and Ti 1.5 eV too high. So a change in the barrier for electrons between insulators was no better than predicting none.", "caveats": ["By our own rule, a cell is partly crystallised if its cations' strongest Bragg peak is over half a perfect crystal's. Glassy ones have 0.15 to 0.4 of it, and some lie between.", "The hybrid's gaps of these glasses can miss those of real films by about 2 eV either way. Silica's is 9.9 eV against a measured 8.9 (Afanas'ev and Stesmans, 2000), and MgO's barriers on GaN are 2.3 eV for holes and 0.1 for electrons, against a measured 1.2 and 2.8 (Supardan and colleagues, 2019)."], "against_photoemission": "This very pair wasn't compared. In the check's HfO₂ on GaN, the barrier for holes is 0.31 eV above the median of 2 series of measurements (whose values span 1.3 eV). Nitrogen moves the valence edge, and this design may miss by another amount.", "quench_ps": 13.8, "partly_crystallised": false, "strongest_bragg_peak_of_the_cations": 0.37, "barriers_ev": {"electrons": 2.287, "holes": -0.716}, "r2scan_gap_at_one_k_point_ev": 0.232, "largest_force_left_ev_angstrom": 0.455, "structure_from_learned_potential": {"lattice_angstrom": [[9.567, 5.524, 0.0], [-9.567, 5.524, 0.0], [0.0, 0.0, 48.119]], "sites_fractional": [["Ga", 0.9986, 0.4965, 0.5741], ["Ga", 0.1782, 0.83, 0.5853], ["Ga", 0.9941, 0.9955, 0.5866], ["Ga", 0.1732, 0.3455, 0.5831], ["Ga", 0.3462, 0.667, 0.5855], ["Ga", 0.3214, 0.1592, 0.5835], ["Ga", 0.5088, 0.498, 0.5867], ["Ga", 0.6679, 0.8336, 0.5759], ["Ga", 0.505, 0.0063, 0.5835], ["Ga", 0.655, 0.3228, 0.5838], ["Ga", 0.8437, 0.6693, 0.5861], ["Ga", 0.8337, 0.1687, 0.5814], ["N", 0.173, 0.6615, 0.5704], ["N", 0.335, 0.9981, 0.57], ["N", 0.1575, 0.1671, 0.571], ["N", 0.3479, 0.5052, 0.5703], ["N", 0.5024, 0.8378, 0.5692], ["N", 0.4931, 0.3281, 0.5703], ["N", 0.6749, 0.6675, 0.5714], ["N", 0.8344, 0.0008, 0.569], ["N", 0.6674, 0.1682, 0.5687], ["N", 0.8279, 0.4954, 0.5707], ["N", 0.009, 0.8337, 0.5721], ["N", 0.0016, 0.3321, 0.5677], ["Ga", 0.1702, 0.6689, 0.5287], ["Ga", 0.3336, 0.0002, 0.5295], ["Ga", 0.1652, 0.1665, 0.53], ["Ga", 0.336, 0.501, 0.5298], ["Ga", 0.4987, 0.8342, 0.5284], ["Ga", 0.4981, 0.3325, 0.5297], ["Ga", 0.667, 0.6642, 0.5292], ["Ga", 0.8357, 0.0015, 0.5283], ["Ga", 0.6661, 0.1668, 0.5287], ["Ga", 0.8298, 0.4991, 0.5287], ["Ga", 0.0017, 0.834, 0.5306], ["Ga", 0.0007, 0.3313, 0.5275], ["N", 0.0, 0.5, 0.5158], ["N", 0.1667, 0.8333, 0.5158], ["N", 0.0, 0.0, 0.5158], ["N", 0.1667, 0.3333, 0.5158], ["N", 0.3333, 0.6667, 0.5158], ["N", 0.3333, 0.1667, 0.5158], ["N", 0.5, 0.5, 0.5158], ["N", 0.6667, 0.8333, 0.5158], ["N", 0.5, 0.0, 0.5158], ["N", 0.6667, 0.3333, 0.5158], ["N", 0.8333, 0.6667, 0.5158], ["N", 0.8333, 0.1667, 0.5158], ["Ga", 0.0, 0.5, 0.4751], ["Ga", 0.1667, 0.8333, 0.4751], ["Ga", 0.0, 0.0, 0.4751], ["Ga", 0.1667, 0.3333, 0.4751], ["Ga", 0.3333, 0.6667, 0.4751], ["Ga", 0.3333, 0.1667, 0.4751], ["Ga", 0.5, 0.5, 0.4751], ["Ga", 0.6667, 0.8333, 0.4751], ["Ga", 0.5, 0.0, 0.4751], ["Ga", 0.6667, 0.3333, 0.4751], ["Ga", 0.8333, 0.6667, 0.4751], ["Ga", 0.8333, 0.1667, 0.4751], ["N", 0.1667, 0.6667, 0.4618], ["N", 0.3333, 1.0, 0.4618], ["N", 0.1667, 0.1667, 0.4618], ["N", 0.3333, 0.5, 0.4618], ["N", 0.5, 0.8333, 0.4618], ["N", 0.5, 0.3333, 0.4618], ["N", 0.6667, 0.6667, 0.4618], ["N", 0.8333, 1.0, 0.4618], ["N", 0.6667, 0.1667, 0.4618], ["N", 0.8333, 0.5, 0.4618], ["N", 0.0, 0.8333, 0.4618], ["N", 1.0, 0.3333, 0.4618], ["Ga", 0.1667, 0.6667, 0.4212], ["Ga", 0.3333, 1.0, 0.4212], ["Ga", 0.1667, 0.1667, 0.4212], ["Ga", 0.3333, 0.5, 0.4212], ["Ga", 0.5, 0.8333, 0.4212], ["Ga", 0.5, 0.3333, 0.4212], ["Ga", 0.6667, 0.6667, 0.4212], ["Ga", 0.8333, 1.0, 0.4212], ["Ga", 0.6667, 0.1667, 0.4212], ["Ga", 0.8333, 0.5, 0.4212], ["Ga", 0.0, 0.8333, 0.4212], ["Ga", 1.0, 0.3333, 0.4212], ["N", 0.0, 0.5, 0.4079], ["N", 0.1667, 0.8333, 0.4079], ["N", 0.0, 0.0, 0.4079], ["N", 0.1667, 0.3333, 0.4079], ["N", 0.3333, 0.6667, 0.4079], ["N", 0.3333, 0.1667, 0.4079], ["N", 0.5, 0.5, 0.4079], ["N", 0.6667, 0.8333, 0.4079], ["N", 0.5, 0.0, 0.4079], ["N", 0.6667, 0.3333, 0.4079], ["N", 0.8333, 0.6667, 0.4079], ["N", 0.8333, 0.1667, 0.4079], ["Ga", 0.0, 0.5, 0.3672], ["Ga", 0.1667, 0.8333, 0.3672], ["Ga", 0.0, 0.0, 0.3672], ["Ga", 0.1667, 0.3333, 0.3672], ["Ga", 0.3333, 0.6667, 0.3672], ["Ga", 0.3333, 0.1667, 0.3672], ["Ga", 0.5, 0.5, 0.3672], ["Ga", 0.6667, 0.8333, 0.3672], ["Ga", 0.5, 0.0, 0.3672], ["Ga", 0.6667, 0.3333, 0.3672], ["Ga", 0.8333, 0.6667, 0.3672], ["Ga", 0.8333, 0.1667, 0.3672], ["N", 0.1667, 0.6667, 0.3539], ["N", 0.3333, 1.0, 0.3539], ["N", 0.1667, 0.1667, 0.3539], ["N", 0.3333, 0.5, 0.3539], ["N", 0.5, 0.8333, 0.3539], ["N", 0.5, 0.3333, 0.3539], ["N", 0.6667, 0.6667, 0.3539], ["N", 0.8333, 1.0, 0.3539], ["N", 0.6667, 0.1667, 0.3539], ["N", 0.8333, 0.5, 0.3539], ["N", 0.0, 0.8333, 0.3539], ["N", 1.0, 0.3333, 0.3539], ["H", 0.3333, 1.0, 0.3327], ["H", 0.1667, 0.1667, 0.3327], ["H", 0.3333, 0.5, 0.3327], ["H", 0.5, 0.8333, 0.3327], ["H", 0.6667, 0.6667, 0.3327], ["H", 0.6667, 0.1667, 0.3327], ["H", 0.8333, 0.5, 0.3327], ["H", 0.0, 0.8333, 0.3327], ["H", 1.0, 0.3333, 0.3327], ["Ga", 0.9956, 0.5041, 0.0078], ["Ga", 0.157, 0.8388, 0.9935], ["Ga", 0.9952, 0.0005, 0.9989], ["Ga", 0.1653, 0.3326, 0.0073], ["Ga", 0.3283, 0.6679, 0.9982], ["Ga", 0.332, 0.1752, 0.9999], ["Ga", 0.5012, 0.5093, 0.9999], ["Ga", 0.6651, 0.8364, 0.9978], ["Ga", 0.4949, 0.9975, 0.0094], ["Ga", 0.6544, 0.3258, 0.9996], ["Ga", 0.8327, 0.662, 0.0006], ["Ga", 0.8235, 0.1615, 0.9984], ["N", 0.1632, 0.6743, 0.0114], ["N", 0.3268, 0.0009, 0.0115], ["N", 0.1613, 0.1649, 0.0147], ["N", 0.3293, 0.5033, 0.0136], ["N", 0.4953, 0.8294, 0.014], ["N", 0.4968, 0.34, 0.0137], ["N", 0.6705, 0.673, 0.013], ["N", 0.8298, 0.0011, 0.0129], ["N", 0.6624, 0.165, 0.015], ["N", 0.823, 0.4896, 0.0151], ["N", 0.9978, 0.8349, 0.0126], ["N", 0.9958, 0.3333, 0.0125], ["Ga", 0.1691, 0.671, 0.0537], ["Ga", 0.3294, 0.9997, 0.054], ["Ga", 0.1655, 0.1642, 0.055], ["Ga", 0.3351, 0.502, 0.0546], ["Ga", 0.5008, 0.8309, 0.0548], ["Ga", 0.4999, 0.3346, 0.0539], ["Ga", 0.6679, 0.6682, 0.0536], ["Ga", 0.8328, 0.9993, 0.0533], ["Ga", 0.6685, 0.1689, 0.0552], ["Ga", 0.8298, 0.4989, 0.0554], ["Ga", 0.0002, 0.8337, 0.0531], ["Ga", 0.9979, 0.3315, 0.0552], ["N", 0.0, 0.5, 0.0673], ["N", 0.1667, 0.8333, 0.0673], ["N", 0.0, 0.0, 0.0673], ["N", 0.1667, 0.3333, 0.0673], ["N", 0.3333, 0.6667, 0.0673], ["N", 0.3333, 0.1667, 0.0673], ["N", 0.5, 0.5, 0.0673], ["N", 0.6667, 0.8333, 0.0673], ["N", 0.5, 0.0, 0.0673], ["N", 0.6667, 0.3333, 0.0673], ["N", 0.8333, 0.6667, 0.0673], ["N", 0.8333, 0.1667, 0.0673], ["Ga", 0.0, 0.5, 0.1079], ["Ga", 0.1667, 0.8333, 0.1079], ["Ga", 0.0, 0.0, 0.1079], ["Ga", 0.1667, 0.3333, 0.1079], ["Ga", 0.3333, 0.6667, 0.1079], ["Ga", 0.3333, 0.1667, 0.1079], ["Ga", 0.5, 0.5, 0.1079], ["Ga", 0.6667, 0.8333, 0.1079], ["Ga", 0.5, 0.0, 0.1079], ["Ga", 0.6667, 0.3333, 0.1079], ["Ga", 0.8333, 0.6667, 0.1079], ["Ga", 0.8333, 0.1667, 0.1079], ["N", 0.1667, 0.6667, 0.1213], ["N", 0.3333, 1.0, 0.1213], ["N", 0.1667, 0.1667, 0.1213], ["N", 0.3333, 0.5, 0.1213], ["N", 0.5, 0.8333, 0.1213], ["N", 0.5, 0.3333, 0.1213], ["N", 0.6667, 0.6667, 0.1213], ["N", 0.8333, 1.0, 0.1213], ["N", 0.6667, 0.1667, 0.1213], ["N", 0.8333, 0.5, 0.1213], ["N", 0.0, 0.8333, 0.1213], ["N", 1.0, 0.3333, 0.1213], ["Ga", 0.1667, 0.6667, 0.1619], ["Ga", 0.3333, 1.0, 0.1619], ["Ga", 0.1667, 0.1667, 0.1619], ["Ga", 0.3333, 0.5, 0.1619], ["Ga", 0.5, 0.8333, 0.1619], ["Ga", 0.5, 0.3333, 0.1619], ["Ga", 0.6667, 0.6667, 0.1619], ["Ga", 0.8333, 1.0, 0.1619], ["Ga", 0.6667, 0.1667, 0.1619], ["Ga", 0.8333, 0.5, 0.1619], ["Ga", 0.0, 0.8333, 0.1619], ["Ga", 1.0, 0.3333, 0.1619], ["N", 0.0, 0.5, 0.1752], ["N", 0.1667, 0.8333, 0.1752], ["N", 0.0, 0.0, 0.1752], ["N", 0.1667, 0.3333, 0.1752], ["N", 0.3333, 0.6667, 0.1752], ["N", 0.3333, 0.1667, 0.1752], ["N", 0.5, 0.5, 0.1752], ["N", 0.6667, 0.8333, 0.1752], ["N", 0.5, 0.0, 0.1752], ["N", 0.6667, 0.3333, 0.1752], ["N", 0.8333, 0.6667, 0.1752], ["N", 0.8333, 0.1667, 0.1752], ["Ga", 0.0, 0.5, 0.2159], ["Ga", 0.1667, 0.8333, 0.2159], ["Ga", 0.0, 0.0, 0.2159], ["Ga", 0.1667, 0.3333, 0.2159], ["Ga", 0.3333, 0.6667, 0.2159], ["Ga", 0.3333, 0.1667, 0.2159], ["Ga", 0.5, 0.5, 0.2159], ["Ga", 0.6667, 0.8333, 0.2159], ["Ga", 0.5, 0.0, 0.2159], ["Ga", 0.6667, 0.3333, 0.2159], ["Ga", 0.8333, 0.6667, 0.2159], ["Ga", 0.8333, 0.1667, 0.2159], ["N", 0.1667, 0.6667, 0.2292], ["N", 0.3333, 1.0, 0.2292], ["N", 0.1667, 0.1667, 0.2292], ["N", 0.3333, 0.5, 0.2292], ["N", 0.5, 0.8333, 0.2292], ["N", 0.5, 0.3333, 0.2292], ["N", 0.6667, 0.6667, 0.2292], ["N", 0.8333, 1.0, 0.2292], ["N", 0.6667, 0.1667, 0.2292], ["N", 0.8333, 0.5, 0.2292], ["N", 0.0, 0.8333, 0.2292], ["N", 1.0, 0.3333, 0.2292], ["H", 0.3333, 1.0, 0.2504], ["H", 0.1667, 0.1667, 0.2504], ["H", 0.3333, 0.5, 0.2504], ["H", 0.5, 0.8333, 0.2504], ["H", 0.6667, 0.6667, 0.2504], ["H", 0.6667, 0.1667, 0.2504], ["H", 0.8333, 0.5, 0.2504], ["H", 0.0, 0.8333, 0.2504], ["H", 1.0, 0.3333, 0.2504], ["Sr", 0.2624, 0.9933, 0.8173], ["Sr", 0.9399, 0.0349, 0.7821], ["O", 0.6158, 0.2971, 0.6223], ["O", 0.9934, 0.9432, 0.8246], ["Sr", 0.4643, 0.7658, 0.7665], ["O", 0.5514, 0.5015, 0.6241], ["O", 0.5686, 0.962, 0.6712], ["O", 0.6848, 0.1476, 0.7291], ["Hf", 0.4896, 0.6927, 0.9376], ["Sr", 0.0425, 0.1986, 0.6439], ["Sr", 0.1702, 0.4301, 0.9], ["O", 0.4672, 0.9036, 0.8413], ["Sr", 0.2561, 0.665, 0.8253], ["Hf", 0.6114, 0.0527, 0.8125], ["Hf", 0.7116, 0.1827, 0.6493], ["O", 0.0561, 0.4835, 0.7939], ["N", 0.8738, 0.4647, 0.7427], ["N", 0.9915, 0.6161, 0.9087], ["Sr", 0.3621, 0.5002, 0.654], ["O", 0.3356, 0.5471, 0.7912], ["O", 0.064, 0.6746, 0.6836], ["O", 0.7362, 0.6008, 0.9125], ["O", 0.8291, 0.1404, 0.8431], ["O", 0.3851, 0.7794, 0.9062], ["Hf", 0.7166, 0.4883, 0.6452], ["O", 0.6244, 0.2894, 0.963], ["O", 0.2605, 0.0787, 0.8621], ["O", 0.9131, 0.2653, 0.9033], ["Sr", 0.507, 0.3815, 0.9332], ["O", 0.3138, 0.2004, 0.9636], ["Sr", 0.8422, 0.0326, 0.9285], ["O", 0.7664, 0.2563, 0.7981], ["Hf", 0.2174, 0.6932, 0.7088], ["O", 0.9412, 0.9625, 0.6232], ["O", 0.4818, 0.6631, 0.8563], ["N", 0.5861, 0.231, 0.6774], ["O", 0.6925, 0.5718, 0.6798], ["N", 0.7717, 0.633, 0.8554], ["N", 0.8942, 0.6467, 0.7929], ["Hf", 0.1708, 0.4025, 0.7661], ["O", 0.6736, 0.9417, 0.7927], ["Sr", 0.9007, 0.7045, 0.71], ["Hf", 0.7642, 0.2152, 0.8753], ["Hf", 0.8271, 0.5222, 0.8817], ["N", 0.4031, 0.1274, 0.7316], ["O", 0.646, 0.7958, 0.9022], ["O", 0.1078, 0.7711, 0.7374], ["Sr", 0.5285, 0.0555, 0.9391], ["O", 0.6347, 0.0373, 0.8963], ["O", 0.3347, 0.6814, 0.961], ["Sr", 0.9347, 0.3284, 0.7062], ["Sr", 0.3331, 0.4076, 0.8298], ["O", 0.9671, 0.9337, 0.6895], ["O", 0.8669, 0.647, 0.6239], ["Hf", 0.3793, 0.2328, 0.7671], ["O", 0.3171, 0.689, 0.674], ["O", 0.1388, 0.372, 0.6808], ["O", 0.8706, 0.6203, 0.9663], ["O", 0.8372, 0.1433, 0.6723], ["Hf", 0.9372, 0.7457, 0.8287], ["Sr", 0.0436, 0.0793, 0.866], ["Hf", 0.5114, 0.0579, 0.7048], ["Sr", 0.6623, 0.4096, 0.8172], ["O", 0.1076, 0.7567, 0.8449], ["O", 0.4113, 0.7098, 0.6216], ["O", 0.142, 0.2009, 0.9126], ["O", 0.6885, 0.3259, 0.8994], ["O", 0.2103, 0.798, 0.6222], ["O", 0.3313, 0.9836, 0.6684], ["Sr", 0.204, 0.8459, 0.8894], ["Sr", 0.8498, 0.3853, 0.9408], ["O", 0.5084, 0.5559, 0.9638], ["O", 0.8399, 0.4014, 0.655], ["O", 0.3502, 0.2765, 0.6734], ["O", 0.2728, 0.1191, 0.6202], ["N", 0.491, 0.3939, 0.8706], ["Sr", 0.5335, 0.378, 0.7093], ["Hf", 0.2895, 0.9323, 0.7531], ["O", 0.5236, 0.0274, 0.622], ["O", 0.806, 0.1709, 0.9618], ["O", 0.4286, 0.5349, 0.911], ["O", 0.6468, 0.8555, 0.9604], ["Hf", 0.5942, 0.6022, 0.8796], ["O", 0.0055, 0.0196, 0.9614], ["Sr", 0.1487, 0.1756, 0.709], ["O", 0.5861, 0.182, 0.8482], ["Hf", 0.0213, 0.6138, 0.7686], ["O", 0.3732, 0.1099, 0.9139], ["O", 0.1978, 0.0419, 0.7719], ["O", 0.2383, 0.7825, 0.7843], ["Hf", 0.7222, 0.2899, 0.758], ["O", 0.8389, 0.1869, 0.6184], ["Hf", 0.1749, 0.0731, 0.935], ["Sr", 0.0769, 0.8763, 0.6496], ["O", 0.8663, 0.4082, 0.8527], ["O", 0.1287, 0.413, 0.8509], ["Hf", 0.5252, 0.8443, 0.877], ["O", 0.4024, 0.2605, 0.8081], ["O", 0.3131, 0.35, 0.7489], ["O", 0.1468, 0.8687, 0.956], ["O", 0.4701, 0.0424, 0.7857], ["Hf", 0.9712, 0.3317, 0.8234], ["Hf", 0.9319, 0.7275, 0.9307], ["Hf", 0.452, 0.2015, 0.8746], ["O", 0.5931, 0.3622, 0.7646], ["Hf", 0.4181, 0.1757, 0.6507], ["O", 0.1802, 0.5527, 0.7396], ["Hf", 0.3943, 0.853, 0.6461], ["Sr", 0.0812, 0.5421, 0.6443], ["N", 0.388, 0.8618, 0.726], ["Sr", 0.7685, 0.9025, 0.664], ["O", 0.1761, 0.4054, 0.6185], ["O", 0.0223, 0.232, 0.7459], ["O", 0.0276, 0.9111, 0.9087], ["O", 0.0843, 0.2623, 0.8028]]}, "structure_after_r2scan": {"lattice_angstrom": [[9.567, 5.524, 0.0], [-9.567, 5.524, 0.0], [0.0, 0.0, 48.119]], "sites_fractional": [["Ga", 0.999, 0.4958, 0.5745], ["Ga", 0.1801, 0.8309, 0.585], ["Ga", 0.9969, 0.998, 0.5873], ["Ga", 0.1744, 0.3433, 0.5836], ["Ga", 0.3454, 0.6667, 0.5848], ["Ga", 0.3248, 0.16, 0.5833], ["Ga", 0.5075, 0.4967, 0.5861], ["Ga", 0.6672, 0.8332, 0.5772], ["Ga", 0.5076, 0.0054, 0.583], ["Ga", 0.656, 0.3219, 0.5841], ["Ga", 0.8427, 0.6684, 0.5863], ["Ga", 0.8362, 0.1709, 0.5825], ["N", 0.1726, 0.6614, 0.5698], ["N", 0.3374, 0.9987, 0.5697], ["N", 0.16, 0.1666, 0.5707], ["N", 0.3473, 0.5044, 0.5699], ["N", 0.503, 0.8369, 0.5685], ["N", 0.495, 0.328, 0.5699], ["N", 0.6749, 0.6676, 0.5713], ["N", 0.8346, 0.001, 0.5699], ["N", 0.6702, 0.1689, 0.5685], ["N", 0.8286, 0.4954, 0.5707], ["N", 0.0091, 0.834, 0.5723], ["N", 0.0044, 0.3328, 0.5677], ["Ga", 0.17, 0.6686, 0.5288], ["Ga", 0.334, 0.0003, 0.5296], ["Ga", 0.1652, 0.1664, 0.5303], ["Ga", 0.3358, 0.5007, 0.5299], ["Ga", 0.4992, 0.8342, 0.5285], ["Ga", 0.4984, 0.3324, 0.5298], ["Ga", 0.6671, 0.6646, 0.5296], ["Ga", 0.8355, 0.0015, 0.5291], ["Ga", 0.6667, 0.167, 0.529], ["Ga", 0.8298, 0.4991, 0.5291], ["Ga", 0.0018, 0.8344, 0.531], ["Ga", 0.001, 0.3313, 0.5279], ["N", 0.0, 0.5, 0.5158], ["N", 0.1667, 0.8333, 0.5158], ["N", 0.0, 0.0, 0.5158], ["N", 0.1667, 0.3333, 0.5158], ["N", 0.3333, 0.6667, 0.5158], ["N", 0.3333, 0.1667, 0.5158], ["N", 0.5, 0.5, 0.5158], ["N", 0.6667, 0.8333, 0.5158], ["N", 0.5, 0.0, 0.5158], ["N", 0.6667, 0.3333, 0.5158], ["N", 0.8333, 0.6667, 0.5158], ["N", 0.8333, 0.1667, 0.5158], ["Ga", 0.0, 0.5, 0.4751], ["Ga", 0.1667, 0.8333, 0.4751], ["Ga", 0.0, 0.0, 0.4751], ["Ga", 0.1667, 0.3333, 0.4751], ["Ga", 0.3333, 0.6667, 0.4751], ["Ga", 0.3333, 0.1667, 0.4751], ["Ga", 0.5, 0.5, 0.4751], ["Ga", 0.6667, 0.8333, 0.4751], ["Ga", 0.5, 0.0, 0.4751], ["Ga", 0.6667, 0.3333, 0.4751], ["Ga", 0.8333, 0.6667, 0.4751], ["Ga", 0.8333, 0.1667, 0.4751], ["N", 0.1667, 0.6667, 0.4618], ["N", 0.3333, 1.0, 0.4618], ["N", 0.1667, 0.1667, 0.4618], ["N", 0.3333, 0.5, 0.4618], ["N", 0.5, 0.8333, 0.4618], ["N", 0.5, 0.3333, 0.4618], ["N", 0.6667, 0.6667, 0.4618], ["N", 0.8333, 1.0, 0.4618], ["N", 0.6667, 0.1667, 0.4618], ["N", 0.8333, 0.5, 0.4618], ["N", 0.0, 0.8333, 0.4618], ["N", 1.0, 0.3333, 0.4618], ["Ga", 0.1667, 0.6667, 0.4212], ["Ga", 0.3333, 1.0, 0.4212], ["Ga", 0.1667, 0.1667, 0.4212], ["Ga", 0.3333, 0.5, 0.4212], ["Ga", 0.5, 0.8333, 0.4212], ["Ga", 0.5, 0.3333, 0.4212], ["Ga", 0.6667, 0.6667, 0.4212], ["Ga", 0.8333, 1.0, 0.4212], ["Ga", 0.6667, 0.1667, 0.4212], ["Ga", 0.8333, 0.5, 0.4212], ["Ga", 0.0, 0.8333, 0.4212], ["Ga", 1.0, 0.3333, 0.4212], ["N", 0.0, 0.5, 0.4079], ["N", 0.1667, 0.8333, 0.4079], ["N", 0.0, 0.0, 0.4079], ["N", 0.1667, 0.3333, 0.4079], ["N", 0.3333, 0.6667, 0.4079], ["N", 0.3333, 0.1667, 0.4079], ["N", 0.5, 0.5, 0.4079], ["N", 0.6667, 0.8333, 0.4079], ["N", 0.5, 0.0, 0.4079], ["N", 0.6667, 0.3333, 0.4079], ["N", 0.8333, 0.6667, 0.4079], ["N", 0.8333, 0.1667, 0.4079], ["Ga", 0.0, 0.5, 0.3672], ["Ga", 0.1667, 0.8333, 0.3672], ["Ga", 0.0, 0.0, 0.3672], ["Ga", 0.1667, 0.3333, 0.3672], ["Ga", 0.3333, 0.6667, 0.3672], ["Ga", 0.3333, 0.1667, 0.3672], ["Ga", 0.5, 0.5, 0.3672], ["Ga", 0.6667, 0.8333, 0.3672], ["Ga", 0.5, 0.0, 0.3672], ["Ga", 0.6667, 0.3333, 0.3672], ["Ga", 0.8333, 0.6667, 0.3672], ["Ga", 0.8333, 0.1667, 0.3672], ["N", 0.1667, 0.6667, 0.3539], ["N", 0.3333, 1.0, 0.3539], ["N", 0.1667, 0.1667, 0.3539], ["N", 0.3333, 0.5, 0.3539], ["N", 0.5, 0.8333, 0.3539], ["N", 0.5, 0.3333, 0.3539], ["N", 0.6667, 0.6667, 0.3539], ["N", 0.8333, 1.0, 0.3539], ["N", 0.6667, 0.1667, 0.3539], ["N", 0.8333, 0.5, 0.3539], ["N", 0.0, 0.8333, 0.3539], ["N", 1.0, 0.3333, 0.3539], ["H", 0.3333, 1.0, 0.3327], ["H", 0.1667, 0.1667, 0.3327], ["H", 0.3333, 0.5, 0.3327], ["H", 0.5, 0.8333, 0.3327], ["H", 0.6667, 0.6667, 0.3327], ["H", 0.6667, 0.1667, 0.3327], ["H", 0.8333, 0.5, 0.3327], ["H", 0.0, 0.8333, 0.3327], ["H", 1.0, 0.3333, 0.3327], ["Ga", 0.99, 0.5163, 0.0015], ["Ga", 0.1617, 0.8375, 0.9943], ["Ga", 0.9967, 0.9986, 0.9983], ["Ga", 0.1645, 0.3346, 0.0062], ["Ga", 0.3277, 0.6631, 0.9972], ["Ga", 0.3316, 0.1744, 0.9997], ["Ga", 0.5037, 0.5069, 0.9993], ["Ga", 0.6657, 0.835, 0.997], ["Ga", 0.4954, 0.9963, 0.009], ["Ga", 0.6563, 0.3244, 0.9997], ["Ga", 0.8382, 0.6573, 0.0005], ["Ga", 0.8255, 0.1604, 0.998], ["N", 0.1662, 0.6736, 0.0115], ["N", 0.3287, 0.0018, 0.0121], ["N", 0.1607, 0.1662, 0.0142], ["N", 0.3324, 0.5016, 0.0135], ["N", 0.4946, 0.8271, 0.0133], ["N", 0.4974, 0.3376, 0.0136], ["N", 0.6751, 0.6727, 0.0123], ["N", 0.8313, 0.9995, 0.0127], ["N", 0.6638, 0.1626, 0.0148], ["N", 0.8181, 0.4869, 0.0166], ["N", 0.9997, 0.8335, 0.0126], ["N", 0.996, 0.3412, 0.0104], ["Ga", 0.1677, 0.669, 0.0529], ["Ga", 0.3294, 0.9997, 0.0539], ["Ga", 0.1653, 0.1646, 0.0545], ["Ga", 0.3352, 0.5016, 0.0542], ["Ga", 0.5001, 0.8301, 0.0542], ["Ga", 0.5003, 0.3347, 0.0536], ["Ga", 0.669, 0.6683, 0.0529], ["Ga", 0.8331, 0.9991, 0.0529], ["Ga", 0.6686, 0.1688, 0.0549], ["Ga", 0.8309, 0.4987, 0.0556], ["Ga", 0.0002, 0.8335, 0.0529], ["Ga", 0.9976, 0.3342, 0.0536], ["N", 0.0, 0.5, 0.0673], ["N", 0.1667, 0.8333, 0.0673], ["N", 0.0, 0.0, 0.0673], ["N", 0.1667, 0.3333, 0.0673], ["N", 0.3333, 0.6667, 0.0673], ["N", 0.3333, 0.1667, 0.0673], ["N", 0.5, 0.5, 0.0673], ["N", 0.6667, 0.8333, 0.0673], ["N", 0.5, 0.0, 0.0673], ["N", 0.6667, 0.3333, 0.0673], ["N", 0.8333, 0.6667, 0.0673], ["N", 0.8333, 0.1667, 0.0673], ["Ga", 0.0, 0.5, 0.1079], ["Ga", 0.1667, 0.8333, 0.1079], ["Ga", 0.0, 0.0, 0.1079], ["Ga", 0.1667, 0.3333, 0.1079], ["Ga", 0.3333, 0.6667, 0.1079], ["Ga", 0.3333, 0.1667, 0.1079], ["Ga", 0.5, 0.5, 0.1079], ["Ga", 0.6667, 0.8333, 0.1079], ["Ga", 0.5, 0.0, 0.1079], ["Ga", 0.6667, 0.3333, 0.1079], ["Ga", 0.8333, 0.6667, 0.1079], ["Ga", 0.8333, 0.1667, 0.1079], ["N", 0.1667, 0.6667, 0.1213], ["N", 0.3333, 1.0, 0.1213], ["N", 0.1667, 0.1667, 0.1213], ["N", 0.3333, 0.5, 0.1213], ["N", 0.5, 0.8333, 0.1213], ["N", 0.5, 0.3333, 0.1213], ["N", 0.6667, 0.6667, 0.1213], ["N", 0.8333, 1.0, 0.1213], ["N", 0.6667, 0.1667, 0.1213], ["N", 0.8333, 0.5, 0.1213], ["N", 0.0, 0.8333, 0.1213], ["N", 1.0, 0.3333, 0.1213], ["Ga", 0.1667, 0.6667, 0.1619], ["Ga", 0.3333, 1.0, 0.1619], ["Ga", 0.1667, 0.1667, 0.1619], ["Ga", 0.3333, 0.5, 0.1619], ["Ga", 0.5, 0.8333, 0.1619], ["Ga", 0.5, 0.3333, 0.1619], ["Ga", 0.6667, 0.6667, 0.1619], ["Ga", 0.8333, 1.0, 0.1619], ["Ga", 0.6667, 0.1667, 0.1619], ["Ga", 0.8333, 0.5, 0.1619], ["Ga", 0.0, 0.8333, 0.1619], ["Ga", 1.0, 0.3333, 0.1619], ["N", 0.0, 0.5, 0.1752], ["N", 0.1667, 0.8333, 0.1752], ["N", 0.0, 0.0, 0.1752], ["N", 0.1667, 0.3333, 0.1752], ["N", 0.3333, 0.6667, 0.1752], ["N", 0.3333, 0.1667, 0.1752], ["N", 0.5, 0.5, 0.1752], ["N", 0.6667, 0.8333, 0.1752], ["N", 0.5, 0.0, 0.1752], ["N", 0.6667, 0.3333, 0.1752], ["N", 0.8333, 0.6667, 0.1752], ["N", 0.8333, 0.1667, 0.1752], ["Ga", 0.0, 0.5, 0.2159], ["Ga", 0.1667, 0.8333, 0.2159], ["Ga", 0.0, 0.0, 0.2159], ["Ga", 0.1667, 0.3333, 0.2159], ["Ga", 0.3333, 0.6667, 0.2159], ["Ga", 0.3333, 0.1667, 0.2159], ["Ga", 0.5, 0.5, 0.2159], ["Ga", 0.6667, 0.8333, 0.2159], ["Ga", 0.5, 0.0, 0.2159], ["Ga", 0.6667, 0.3333, 0.2159], ["Ga", 0.8333, 0.6667, 0.2159], ["Ga", 0.8333, 0.1667, 0.2159], ["N", 0.1667, 0.6667, 0.2292], ["N", 0.3333, 1.0, 0.2292], ["N", 0.1667, 0.1667, 0.2292], ["N", 0.3333, 0.5, 0.2292], ["N", 0.5, 0.8333, 0.2292], ["N", 0.5, 0.3333, 0.2292], ["N", 0.6667, 0.6667, 0.2292], ["N", 0.8333, 1.0, 0.2292], ["N", 0.6667, 0.1667, 0.2292], ["N", 0.8333, 0.5, 0.2292], ["N", 0.0, 0.8333, 0.2292], ["N", 1.0, 0.3333, 0.2292], ["H", 0.3333, 1.0, 0.2504], ["H", 0.1667, 0.1667, 0.2504], ["H", 0.3333, 0.5, 0.2504], ["H", 0.5, 0.8333, 0.2504], ["H", 0.6667, 0.6667, 0.2504], ["H", 0.6667, 0.1667, 0.2504], ["H", 0.8333, 0.5, 0.2504], ["H", 0.0, 0.8333, 0.2504], ["H", 1.0, 0.3333, 0.2504], ["Sr", 0.2761, 0.978, 0.8173], ["Sr", 0.9521, 0.0185, 0.7837], ["O", 0.6154, 0.2926, 0.622], ["O", 0.0096, 0.925, 0.8245], ["Sr", 0.4684, 0.7463, 0.7655], ["O", 0.5487, 0.4966, 0.6232], ["O", 0.584, 0.9771, 0.6696], ["O", 0.6895, 0.142, 0.7281], ["Hf", 0.49, 0.6772, 0.9366], ["Sr", 0.0664, 0.204, 0.6477], ["Sr", 0.1783, 0.4162, 0.8999], ["O", 0.481, 0.8885, 0.8408], ["Sr", 0.2716, 0.6496, 0.8252], ["Hf", 0.6234, 0.0414, 0.8118], ["Hf", 0.719, 0.1854, 0.6502], ["O", 0.0732, 0.4668, 0.7937], ["N", 0.892, 0.4502, 0.742], ["N", 0.0104, 0.5989, 0.9088], ["Sr", 0.3755, 0.5125, 0.6542], ["O", 0.3532, 0.5287, 0.7919], ["O", 0.0979, 0.686, 0.6811], ["O", 0.7594, 0.5883, 0.9154], ["O", 0.8436, 0.1252, 0.8429], ["O", 0.3924, 0.7574, 0.9043], ["Hf", 0.7106, 0.4829, 0.6455], ["O", 0.6437, 0.2923, 0.963], ["O", 0.2793, 0.0686, 0.8621], ["O", 0.9246, 0.2465, 0.9032], ["Sr", 0.5167, 0.3696, 0.9329], ["O", 0.3194, 0.1972, 0.9633], ["Sr", 0.8484, 0.0124, 0.9279], ["O", 0.7822, 0.2435, 0.7979], ["Hf", 0.2312, 0.6614, 0.7051], ["O", 0.9511, 0.9735, 0.6241], ["O", 0.5073, 0.6517, 0.8557], ["N", 0.5838, 0.2315, 0.6769], ["O", 0.6854, 0.5663, 0.68], ["N", 0.7918, 0.6217, 0.8571], ["N", 0.9048, 0.6227, 0.7939], ["Hf", 0.1909, 0.387, 0.767], ["O", 0.6809, 0.929, 0.7913], ["Sr", 0.9119, 0.6725, 0.7079], ["Hf", 0.7776, 0.1985, 0.8748], ["Hf", 0.8367, 0.5036, 0.8831], ["N", 0.397, 0.1079, 0.7301], ["O", 0.6557, 0.78, 0.9032], ["O", 0.1128, 0.7488, 0.7371], ["Sr", 0.5556, 0.0571, 0.9385], ["O", 0.6464, 0.0197, 0.8955], ["O", 0.3245, 0.6475, 0.96], ["Sr", 0.9541, 0.3051, 0.7099], ["Sr", 0.3486, 0.3926, 0.8315], ["O", 0.9729, 0.9163, 0.6908], ["O", 0.8617, 0.6449, 0.6239], ["Hf", 0.3944, 0.2131, 0.7683], ["O", 0.3708, 0.7105, 0.6744], ["O", 0.1528, 0.4474, 0.681], ["O", 0.9228, 0.6024, 0.9707], ["O", 0.8553, 0.1495, 0.6717], ["Hf", 0.9531, 0.7277, 0.8292], ["Sr", 0.0561, 0.0593, 0.8657], ["Hf", 0.5141, 0.0498, 0.7046], ["Sr", 0.6765, 0.3967, 0.818], ["O", 0.1273, 0.7447, 0.8442], ["O", 0.4119, 0.7081, 0.6203], ["O", 0.1522, 0.1827, 0.9113], ["O", 0.6982, 0.3026, 0.9006], ["O", 0.2165, 0.7997, 0.621], ["O", 0.3344, 0.9819, 0.667], ["Sr", 0.2208, 0.8321, 0.8887], ["Sr", 0.8678, 0.3684, 0.9403], ["O", 0.5234, 0.5493, 0.963], ["O", 0.837, 0.4065, 0.6559], ["O", 0.3261, 0.2613, 0.6746], ["O", 0.2785, 0.121, 0.6197], ["N", 0.5176, 0.3842, 0.8714], ["Sr", 0.5287, 0.3708, 0.7108], ["Hf", 0.2929, 0.9079, 0.7518], ["O", 0.5371, 0.0208, 0.6206], ["O", 0.8077, 0.1524, 0.9612], ["O", 0.4384, 0.5204, 0.9105], ["O", 0.6387, 0.8491, 0.9598], ["Hf", 0.6151, 0.5934, 0.8803], ["O", 0.0119, 0.006, 0.961], ["Sr", 0.1638, 0.115, 0.7163], ["O", 0.6003, 0.1673, 0.8483], ["Hf", 0.035, 0.5972, 0.7688], ["O", 0.3842, 0.0972, 0.9148], ["O", 0.205, 0.0255, 0.7711], ["O", 0.2549, 0.7678, 0.7838], ["Hf", 0.7357, 0.2801, 0.758], ["O", 0.8545, 0.2105, 0.6187], ["Hf", 0.1869, 0.0602, 0.9346], ["Sr", 0.08, 0.8703, 0.6496], ["O", 0.8767, 0.3932, 0.8535], ["O", 0.1448, 0.4076, 0.8508], ["Hf", 0.5382, 0.8287, 0.8761], ["O", 0.4173, 0.2472, 0.8091], ["O", 0.3313, 0.3321, 0.7498], ["O", 0.16, 0.8609, 0.9567], ["O", 0.4852, 0.0405, 0.7852], ["Hf", 0.9867, 0.3191, 0.8234], ["Hf", 0.9587, 0.7104, 0.9321], ["Hf", 0.4705, 0.1891, 0.8753], ["O", 0.6044, 0.3492, 0.7629], ["Hf", 0.4134, 0.1756, 0.6521], ["O", 0.2081, 0.5377, 0.7405], ["Hf", 0.4017, 0.8559, 0.6456], ["Sr", 0.0726, 0.5296, 0.6431], ["N", 0.3951, 0.8461, 0.7244], ["Sr", 0.775, 0.9038, 0.6675], ["O", 0.184, 0.3986, 0.6192], ["O", 0.0438, 0.2118, 0.7465], ["O", 0.0436, 0.8899, 0.9094], ["O", 0.0981, 0.2462, 0.804]]}, "definitions": "The barrier for holes is the channel's valence edge less the insulator's, and that for electrons is the insulator's conduction edge less the channel's. By our own rule, the glass's valence edge passes over one filled level for every 20 anions, which in oxides usually puts it 0.2 to 0.7 eV under the highest, and with nitrogen can put it further. Its conduction edge passes over up to as many empty levels that are spread over fewer than ten atoms.", "run_times": ["r²SCAN and HSE06 on the channel's crystal (4 atoms): 11 s on 16 vCPUs (Intel Xeon).", "melt, quench and vibrations of the glass with PET-MAD, 6 runs (102 atoms): 2,044 to 2,172 s each on 4 vCPUs (AMD EPYC).", "r²SCAN relaxation of the glass in the DFT code, 6 runs (102 atoms): 205 to 390 s each on 16 vCPUs (AMD EPYC, Intel Xeon).", "levels of the glass in the DFT code, once with HSE06 and twice with dielectric-dependent PBE0, 6 runs (102 atoms): 421 to 715 s each on 16 vCPUs (AMD EPYC).", "melt and quench of the insulator on the channel with PET-MAD, 10 runs (283 atoms): 630 to 1,562 s each on 16 vCPUs (AMD EPYC).", "r²SCAN relaxation of the stack in the DFT code, 10 runs (373 atoms): 557 to 1,647 s each on 16 vCPUs (Intel Xeon)."]}